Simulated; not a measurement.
{"formula": "CsRh2F7", "space_group": "C2/c", "property": "electric field gradients and quadrupole couplings", "method": {"name": "r²SCAN", "program": "dft", "known_error": "In our tests on 74 crystals, 83 quadrupole couplings of various elements lay typically 10% from the measured ones, and within 25% four times in five, though small ones can be far off."}, "notes": ["The gradients are for atoms at rest. Vzz is the tensor's principal value of largest size. A coupling is the size of eQVzz/h, for the isotope's tabulated quadrupole moment Q (Stone, IAEA, INDC(NDS)-0833, 2021). A site's number counts its element's sites in the structure's order.", "The remaining notes are on the crystal's structure and ground state.", "In our tests on compounds of Rh, Ir, Pd, Pt or Au with oxygen or a halogen, the gap in r²SCAN was typically 30 to 50% narrower than HSE06's, which may itself be too wide."], "values": {"sites": {"Cs": {"Vzz_1e21_V_per_m2": -3.45, "asymmetry": 0.12, "Vzz_axis": "at 78° to its shortest bond (to F)", "isotope": "133Cs", "quadrupole_coupling_size_MHz": 0.286, "highest_NQR_line_MHz": 0.061}, "Rh": {"Vzz_1e21_V_per_m2": -8.44, "asymmetry": 0.2}, "F1": {"Vzz_1e21_V_per_m2": 16.5, "asymmetry": 0.36}, "F2": {"Vzz_1e21_V_per_m2": 18.0, "asymmetry": 0.63}, "F3": {"Vzz_1e21_V_per_m2": 21.4, "asymmetry": 0.03}, "F4": {"Vzz_1e21_V_per_m2": -14.7, "asymmetry": 0.71}}}, "structure": {"cell": {"a": 11.643, "b": 10.316, "c": 5.504, "beta": 116.75}, "sites": [["Cs", "4e", 0, 0.1753, 0.25], ["Rh", "8f", 0.1826, 0.3819, 0.8886], ["F", "4e", 0, 0.694, 0.25], ["F", "8f", 0.1217, 0.4658, 0.5227], ["F", "8f", 0.1475, 0.0522, 0.9831], ["F", "8f", 0.2494, 0.2251, 0.7695]], "relaxed_in": "r²SCAN", "starting_structure": "a guess, made by putting other elements into another crystal's structure, and relaxing or resizing it with learned potentials"}, "ground_state": {"method": "r²SCAN", "program": "dft", "energy_above_hull_meV_per_atom": 12, "magnetic_order": "none"}, "run_times": {"this_property": ["r²SCAN single point with electric field gradients (20 atoms, 144 k-points): 14 s on 16 vCPUs (Intel Xeon)."]}}